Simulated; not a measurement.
{"formula": "V3OF11", "space_group": "P2_1", "property": "orbital make-up of the electronic states", "method": {"name": "r²SCAN+U+rVV10 (U = 1 eV on V), with Löwdin's projections of the states", "program": "our DFT code", "known_error": "In our tests on eleven compounds of Cr to Ni, VASP's U, which acts on other orbitals than our DFT code's, gave the d states 1 to 9 points more of the valence edge, in one made the lowest empty state another band's, and moved the d states' centre up by up to 0.4 eV and the anion's p down by up to 0.6 in the five where those were compared, while another choice of orbitals often changes a share by 10 to 60% of itself."}, "notes": ["Our DFT code projects the states on free atoms' orbitals, made orthogonal by Löwdin's method, and our own script averages over energy, so counts and shares are approximate.", "A shell's centre is the mean energy of the middle 80% of its filled states, over all its element's atoms, and its marks are the means around their 10% and 90% points. Its count includes its share of the bonds, so a formally empty shell has one too.", "What a shell has below the lowest energy that is counted, as in the 2s bands of N, O and F, is left out, so its count can be short.", "Energies are from the valence-band top, and states are counted down to −12 eV. A shell may have gaps between its marks, so its centre is a mean and needn't be a level. Weight in a distant band can pull a mark far out, and the centre too.", "The U lowers the filled states of the shell that it acts on and raises the empty ones, so these figures depend on its size.", "The shares of the highest filled and the lowest empty state are means over any states that are degenerate with them. Those within 0.3 eV can differ, since a flatter band nearby can outweigh that state.", "The rest of the states lies in shells that aren't named, such as most elements' outer s, or in no orbital, as between the atoms. Most metals' empty p shells aren't projected on, so their neighbours' counts and shares take in part of that weight.", "The remaining notes are on the crystal's structure and ground state.", "In our tests on five chlorides and bromides, the gap in r²SCAN with a U was up to 1.5 eV too narrow. We have tested no fluoride, whose gap may be several eV too narrow.", "r²SCAN+U+rVV10 can choose the wrong magnetic order, or give one to a crystal that really has none.", "A U can give moments to a compound with one d electron that really has none, as it does the metal SrVO₃, and VO₂, whose ions really pair."], "caution": "The crystal's structure or ground state is in some doubt; see the notes after the results.", "values": {"filled_shells": {"V 3d": {"electrons_per_atom": 2.7, "centre_eV": -4.0, "lower_mark_eV": -5.9, "upper_mark_eV": -0.1}, "O 2p": {"electrons_per_atom": 4.5, "centre_eV": -3.14, "lower_mark_eV": -5.2, "upper_mark_eV": -1.5}, "F 2p": {"electrons_per_atom": 5.5, "centre_eV": -3.67, "lower_mark_eV": -5.5, "upper_mark_eV": -2.3}}, "shares_within_0.3_eV_of_the_valence_band_top_percent": {"V 3d": 76, "F 2p": 22, "the rest": 2}, "shares_within_0.3_eV_of_the_conduction_band_bottom_percent": {"V 3d": 76, "F 2p": 21, "O 2p": 1, "the rest": 2}, "shares_of_the_highest_filled_state_percent": {"V 3d": 74, "F 2p": 24, "the rest": 2}, "shares_of_the_lowest_empty_state_percent": {"V 3d": 77, "F 2p": 14, "O 2p": 7, "the rest": 2}}, "structure": {"cell": {"a": 5.364, "b": 4.965, "c": 13.881, "beta": 98.45}, "sites": [["V", "2a", 0.0828, 0, 0.1664], ["V", "2a", 0.2854, 0.5607, 0.5091], ["V", "2a", 0.4171, 1.0002, 0.8336], ["O", "2a", 0.4534, 0.2224, 0.4634], ["F", "2a", 0.066, 0.8051, 0.5377], ["F", "2a", 0.0629, 0.8719, 0.0497], ["F", "2a", 0.1059, 0.1907, 0.7993], ["F", "2a", 0.1056, 0.1132, 0.2849], ["F", "2a", 0.217, 0.617, 0.3848], ["F", "2a", 0.2286, 0.6907, 0.8679], ["F", "2a", 0.2684, 0.3074, 0.1324], ["F", "2a", 0.2688, 0.3622, 0.611], ["F", "2a", 0.3961, 0.8712, 0.7169], ["F", "2a", 0.3976, 0.8071, 0.201], ["F", "2a", 0.4402, 0.1148, 0.952]], "relaxed_in": "r²SCAN+U+rVV10 (U = 1 eV on V)", "starting_structure": "a calculated one from the Materials Project"}, "ground_state": {"method": "r²SCAN+U+rVV10", "program": "our DFT code", "energy_above_hull_meV_per_atom": 5, "magnetic_order": "ferrimagnetic"}, "notes_on_the_results": {"notes": ["The remaining notes are on the crystal's structure and ground state.", "Its opposed V moments are equal, as in an antiferromagnet, and it counts as ferrimagnetic only because no symmetry relates their sites.", "The electrons with a U may settle in several states, and this is the lowest that a search found in this cell."]}, "run_times": {"this_property": ["Our DFT code, r²SCAN+U+rVV10 single point with density of states (30 atoms, 75 k-points, 484-point k-mesh for the density of states, spin-polarised): 3.6 min on 16 vCPUs (AMD EPYC)."]}}